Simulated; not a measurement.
{"formula": "Sb2Se2BrCl", "space_group": "P3m1", "property": "band gap", "method": {"name": "HSE06, without phonons or spin–orbit coupling, but for the values that name the coupling", "program": "dft", "known_error": "In our tests on 150 semiconductors to which it gave 1 to 4 eV, HSE06 missed the measured gap by 0.3 eV on average, and was up to about 1 eV too narrow in ionic ones."}, "notes": ["HSE06's band edges were sought on its k-mesh, at points where the ground state's bands lie at or near their edges, and where its own levels pointed to a narrower gap. So a place that symmetry doesn't fix is usually taken from those bands, and is only rough.", "The change that spin–orbit coupling makes to the gap is from HSE06 made self-consistent with it.", "In our tests on 16 gaps under 4 eV, HSE06 with the coupling was 0.2 eV narrower than measured on average, and it can be 1 eV narrower in an ionic crystal.", "Coordinates of k are in the reciprocal axes of the conventional cell."], "values": {"band_gap_eV": 1.31, "gap_type": "indirect, but nearly direct", "valence_top_at": "near k = (0.04, 0.04, 0)", "conduction_bottom_at": "Γ", "least_direct_gap_eV": 1.33, "least_direct_gap_at": "Γ", "band_gap_with_spin_orbit_eV": 1.14, "gap_type_with_spin_orbit": "indirect", "least_direct_gap_with_spin_orbit_eV": 1.19}, "structure": {"cell": {"a": 3.997, "c": 12.545}, "sites": [["Sb", "1a", 0, 0, 0], ["Sb", "1b", "1/3", "2/3", 0.4866], ["Se", "1a", 0, 0, 0.3645], ["Se", "1b", "1/3", "2/3", 0.8774], ["Br", "1c", "2/3", "1/3", 0.6409], ["Cl", "1c", "2/3", "1/3", 0.1377]], "relaxed_in": "r²SCAN+rVV10", "starting_structure": "a calculated one from the Open Quantum Materials Database"}, "ground_state": {"method": "r²SCAN+rVV10", "program": "dft", "energy_above_hull_meV_per_atom": 45, "band_gap_eV": 1.01, "band_gap_with_spin_orbit_eV": 0.87, "magnetic_order": "none"}, "notes_on_the_results": {"notes": ["At their nearest, the two edges' k-points lie 0.11 Å⁻¹ apart."]}, "run_times": {"this_property": ["HSE06 single point with band energies, 2 runs (6 atoms): 17 s (36 k-points, bands at 3 k-points) and 48 s (144 k-points, bands at 2 k-points) on 16 vCPUs (Intel Xeon).", "HSE06+SOC single point with band energies (6 atoms, 36 k-points, bands at 3 k-points): 3.0 min on 16 vCPUs (Intel Xeon).", "Together these used 66 vCPU-minutes."]}}